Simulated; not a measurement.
{"formula": "NiCrO4", "space_group": "C2/m", "property": "magnetic ordering temperature, exchange couplings and magnons", "method": {"name": "r²SCAN+U (U = 2.4 eV on Ni and 1 eV on Cr) fit to collinear orders' energies, with a classical Monte Carlo", "program": "The DFT code and UppASD 6.0.2", "known_error": "On oxides and fluorides with a U it was mostly too low, and came within a quarter of the measured ordering temperature for 7 of 9 in our first test but only 1 of 11 in a second, where it gave 0.1 to 2 times the measured one, and it was far too high for a ferromagnetic iodide."}, "notes": ["These values belong to the calculated collinear order, which may well not be the real one, and another order would have others.", "The couplings are from the energies of collinear orders, with the relaxed crystal held. 25 runs were made, in cells of up to 48 atoms. The k-meshes have 18 to 45 points.", "The model leaves out anisotropy, which can hold a collinear order against a small gain.", "The Curie–Weiss temperature is much rougher than an ordering temperature, and can have the wrong sign where couplings compete.", "A coupling's neighbours are the number of such pairs that an atom of its first site has, on average.", "With the same couplings, quantum spins S would have mean-field and Curie–Weiss temperatures (S + 1)/S times as large as these classical ones.", "With a U the couplings and magnons may still be too strong. Classical spins order too low, which can hide that in the temperature.", "An element's sites are numbered as they come in the structure.", "The remaining notes are on the crystal's structure and ground state.", "In our tests on oxides of divalent Mn or Ni, the gap in r²SCAN with a U was mostly too narrow, by up to 1.8 eV.", "r²SCAN+U can choose the wrong magnetic order, or give one to a crystal that really has none."], "caution": "Some of these results are doubtful; see the notes after them.", "structure": {"cell": {"a": 9.794, "b": 8.976, "c": 6.688, "beta": 104.53}, "sites": [["Ni", "4g", 0, 0.1782, 0], ["Ni", "4i", 0.2031, 0, 0.361], ["Cr", "4h", 0, 0.2553, 0.5], ["Cr", "4i", 0.2767, 0, 0.9094], ["O", "4i", 0.1418, 0, 0.037], ["O", "4i", 0.2151, 0, 0.6617], ["O", "8j", 0.0441, 0.1542, 0.3137], ["O", "8j", 0.1348, 0.349, 0.0212], ["O", "8j", 0.1363, 0.3536, 0.6071]], "relaxed_in": "r²SCAN+U (U = 2.4 eV on Ni and 1 eV on Cr)", "starting_structure": "a guess, made by putting other elements into another crystal's structure, and relaxing or resizing it with learned potentials"}, "values": {"curie_temperature_K": null, "mean_field_temperature_K": null, "curie_weiss_temperature_K": 27, "model_keeps_the_order": false, "magnon_bandwidth_meV": null, "mean_spins_with_what_they_induce_μB": {"Ni1": 2.0, "Ni2": 2.0}, "chief_couplings": [{"pair": "Ni1–Ni2", "distance_Å": 3.15, "neighbours": 2, "J_meV": 1.36}, {"pair": "Ni1–Ni2", "distance_Å": 5.11, "neighbours": 2, "J_meV": 0.44}, {"pair": "Ni1–Ni2", "distance_Å": 5.37, "neighbours": 2, "J_meV": 0.66}, {"pair": "Ni1–Ni2", "distance_Å": 5.39, "neighbours": 2, "J_meV": -0.33}, {"pair": "Ni1–Ni1", "distance_Å": 3.2, "neighbours": 1, "J_meV": 0.81}, {"pair": "Ni1–Ni1", "distance_Å": 5.06, "neighbours": 2, "J_meV": 0.21}, {"pair": "Ni1–Ni1", "distance_Å": 5.78, "neighbours": 1, "J_meV": 0.84}, {"pair": "Ni1–Ni1", "distance_Å": 6.64, "neighbours": 4, "J_meV": 0.27}, {"pair": "Ni1–Ni1", "distance_Å": 6.69, "neighbours": 2, "J_meV": 0.12}, {"pair": "Ni2–Ni2", "distance_Å": 4.79, "neighbours": 1, "J_meV": -1.5}, {"pair": "Ni2–Ni2", "distance_Å": 4.86, "neighbours": 2, "J_meV": 0.26}, {"pair": "Ni2–Ni2", "distance_Å": 5.64, "neighbours": 1, "J_meV": 0.87}, {"pair": "Ni2–Ni2", "distance_Å": 6.64, "neighbours": 4, "J_meV": 0.34}, {"pair": "Ni2–Ni2", "distance_Å": 6.69, "neighbours": 2, "J_meV": 0.3}]}, "measured": ["Measured on NiCrO4 (orthorhombic, Cmcm): Curie-Weiss temperature -105 K."], "ground_state": {"method": "r²SCAN+U", "program": "dft", "energy_above_hull_meV_per_atom": 20, "magnetic_order": "ferromagnetic"}, "notes_on_the_results": {"notes": ["Some of its fitted couplings may be false, so none of these values can be relied on.", "They are fitted to E = −Σ J e·e over pairs of unit vectors, so a positive J favours parallel spins. There are 16 couplings, out to 6.8 Å, which take in those of longer bonds. Of the couplings, 2 are too small to tell from none, and taken as none. The fit misses the energies by 0.04 meV per spin, where those energies span 5.6 meV per spin.", "All of one atom's couplings add up to: Ni1 +7.65, Ni2 +6.11 meV.", "Cooled in UppASD, the model ends in a spiral with a period of about 38 Å, 0.10 meV per spin below this order. That gain is 2.9% of the cooled state's energy. In that state the Ni2–Ni2 pairs at 4.79 Å that are parallel in this order have a mean cosine of −0.01, and the Ni1–Ni2 pairs at 5.39 Å that are parallel in this order have a mean cosine of +0.32.", "In a classical Monte Carlo (UppASD) the cooled state orders at 18 K, against 27 K in mean field. Since that state isn't the collinear order that was calculated, neither of its temperatures is given as a value.", "The fit has strong couplings of opposite signs at about 5.4 Å. They may stand in for a longer bond that it lacks, in which case its ordering temperature and magnons may be far off.", "The remaining notes are on the crystal's structure and ground state.", "The crystal lies 20 meV per atom above another structure of this formula, a measured one (COD 1008082) in space group Cmcm."]}, "run_times": {"this_property": ["r²SCAN+U single point, 25 runs (spin-polarised): from 9 s (24 atoms, 45 k-points) to 49 s (48 atoms, 20 k-points) on 16 vCPUs (Intel Xeon), summing to 11 min.", "UppASD, classical Heisenberg Monte Carlo temperature scan with the model's ground state (4 spins and 36 couplings per cell, supercells of some thousands of spins): 25 s on 16 vCPUs (AMD EPYC).", "Together these used 3.0 vCPU-hours."]}}